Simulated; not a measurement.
{"formula": "Sc2MnCo2", "space_group": "Immm", "property": "plasma frequency and Fermi velocity", "method": {"name": "r²SCAN", "program": "The DFT code and BoltzTraP2 26.3.1", "known_error": "In our tests on 28 metals, its plasma frequencies missed the measured ones by 13% in the median and were mostly too high, most of all in the magnets Fe and FeSn, at 1.7 and 2.6 times the measured."}, "notes": ["BoltzTraP2 interpolated the bands from 497 irreducible k-points. The sums over the Fermi surface are at 300 K, without spin–orbit coupling. The plasma frequency is Drude's, unscreened. All electrons are taken to have one mean free path λ, which isn't calculated. Correlations that make electrons heavier are left out.", "These are the figures of the magnetic order that is given, and can change much with that order.", "The remaining notes are on the crystal's structure and ground state.", "r²SCAN puts the magnetic metals Cr, Fe and Co too low in energy beside many of their compounds, so one that has been made can seem unstable, most of all where that element is among its competing phases.", "r²SCAN can give a metal moments that are too large, or that the real one lacks, and can choose the wrong order."], "values": {"plasma_frequency_eV": 3.56, "rms_fermi_velocity_1e5_m_per_s": 3.33, "resistivity_times_mean_free_path_1e-16_ohm_m2": 15.3, "lowest_plasma_frequency_eV": 3.25, "highest_plasma_frequency_eV": 3.88, "resistivity_times_mean_free_path_along_best_axis_1e-16_ohm_m2": 11.9, "resistivity_times_mean_free_path_along_worst_axis_1e-16_ohm_m2": 21.3, "spin_polarisation_of_current_percent": 45}, "structure": {"cell": {"a": 3.894, "b": 5.211, "c": 7.827}, "sites": [["Sc", "4i", 0, 0, 0.2937], ["Mn", "2b", 0, 0.5, 0.5], ["Co", "4g", 0, 0.2828, 0]], "relaxed_in": "r²SCAN", "starting_structure": "a calculated one from the Alexandria database"}, "ground_state": {"method": "r²SCAN", "program": "dft", "energy_above_hull_meV_per_atom": 87, "magnetic_order": "ferromagnetic"}, "notes_on_the_results": {"notes": ["The plasma frequency is 3.88 eV along a, 3.53 along b and 3.25 along c, with a root mean square of 3.56.", "The resistivity times λ is 11.9 × 10⁻¹⁶ Ω m² along a, 15.4 along b and 21.3 along c, with a harmonic mean of 15.3.", "The mean plasma frequency is 3.03 eV for the majority spin and 1.88 eV for the minority spin, which add in squares. In these sums the two spins have 0.20 and 0.49 states per eV and atom, with root-mean-square velocities of 5.24 and 2.09 × 10⁵ m/s. With one relaxation time, the current's spin polarisation is 45%, in favour of the majority spin."]}, "run_times": {"this_property": ["r²SCAN single point with band energies, 3 runs (5 atoms, 1,280 k-points, spin-polarised): from 15 s (bands at 152 k-points) to 18 s (bands at 497 k-points) on 16 vCPUs (AMD EPYC), summing to 49 s.", "BoltzTraP2, band interpolation and Boltzmann transport, 2 runs (5 atoms, 10 bands): 9 s (152 irreducible k-points) and 9 s (497 irreducible k-points) on 4 vCPUs (AMD EPYC).", "Together these used 14 vCPU-minutes."]}}